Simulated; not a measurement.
{"formula": "Mg2PdPt", "space_group": "I4/mmm", "property": "relaxed structure and formation energy", "method": {"name": "r²SCAN", "program": "our DFT code", "known_error": "On alloys and other crystals with few anions or none in our tests, it missed measured formation enthalpies by 0.05 eV per atom and volumes by 1.5% on average. Its competing phases and elements may have used any of our builds. Put on one zero, their energies agreed within 0.13 meV per atom in nine of ten, but about one magnetic run in fifty ended in another state."}, "notes": ["The values with spin–orbit coupling rest on a further run, with no atom moved. All the others leave it out. In our tests on six compounds, our DFT code and VASP differed by 0.01 eV per atom on average in the coupling's effect on the formation energy.", "The hull is built from a list of measured and predicted phases of these elements, in the same method. Most of those were relaxed by a learned potential and then loosely by DFT, which in a few left the potential's cell as it was.", "In our tests the cohesive energies of 22 transition metals missed by 0.4 eV per atom on average, and a compound carries its elements' errors in proportion.", "The states at the Fermi level are averaged over about 0.1 eV.", "The formation energy is relative to hcp Mg, fcc Pd (ferromagnetic in r²SCAN, unlike the real metal; the moments lower that metal by about 10 meV per Pd atom) and fcc Pt."], "structure": {"cell": {"a": 4.274, "c": 6.806}, "sites": [["Mg", "4d", 0, 0.5, 0.25], ["Pd", "2a", 0, 0, 0], ["Pt", "2b", 0, 0, 0.5]], "relaxed_in": "r²SCAN", "before_relaxation": {"source": "a calculated one from the Open Quantum Materials Database", "space_group": "I4/mmm", "cell": {"a": 4.321, "c": 6.809}, "sites": [["Mg", "4d", 0, 0.5, 0.25], ["Pd", "2a", 0, 0, 0], ["Pt", "2b", 0, 0, 0.5]]}}, "values": {"formation_energy_eV_per_atom": -0.829, "energy_above_hull_meV_per_atom": 0, "cohesive_energy_eV_per_atom": 4.13, "band_gap_eV": 0.0, "states_at_fermi_level_per_eV_per_atom": 0.23, "unenhanced_sommerfeld_coefficient_mJ_per_K2_per_mol_of_atoms": 0.53, "density_g_per_cm3": 9.35, "volume_Å3_per_atom": 15.54, "magnetic_order": "none", "formation_energy_with_spin_orbit_eV_per_atom": -0.805, "band_gap_with_spin_orbit_eV": 0.0, "states_at_fermi_level_with_spin_orbit_per_eV_per_atom": 0.23, "dimensions_of_bonding": 3, "is_polar": false, "nearest_neighbours_Å": {"Mg–Pd": 2.73, "Mg–Pt": 2.73}, "neighbours": {"Mg": "4 Pd at 2.73 Å, 4 Pt at 2.73 Å and 4 Mg at 3.02 Å", "Pd": "8 Mg at 2.73 Å and 4 Pt at 3.02 Å", "Pt": "8 Mg at 2.73 Å and 4 Pd at 3.02 Å"}, "lowest_mixture_of_other_formulas": [{"formula": "Mg3Pd2Pt", "space_group": "P-3m1", "share_of_atoms": 0.667, "formation_energy_eV_per_atom": -0.789, "structure_is_from": "Alexandria"}, {"formula": "Mg6PdPt5", "space_group": "Cmmm", "share_of_atoms": 0.333, "formation_energy_eV_per_atom": -0.882, "structure_is_from": "Alexandria"}], "energy_above_that_mixture_meV_per_atom": -9}, "notes_on_the_results": {"notes": ["DFT reaches this structure both by itself and after a learned potential has taken the relaxation's first steps. No distortion of lower symmetry was looked for, except any that an order of spins or orbitals brings, so the crystal may be unstable against one.", "Another structure of this formula, one from the Materials Project in space group Fm-3m, lies 6 meV per atom above the crystal.", "The relaxed crystal is itself among the listed phases, one from OQMD.", "No lower state came from starting with parallel spins."]}, "run_times": {"relaxation_and_ground_state": ["The learned potential PET-MAD, first guess at the structure, which DFT may not use (4 atoms): 13 s on 4 vCPUs (AMD EPYC).", "Our DFT code, r²SCAN single point, 2 runs (4 atoms, spin-polarised): 6 s (144 k-points) and 7 s (128 k-points) on 4 vCPUs.", "Our DFT code, r²SCAN relaxation, 2 runs (4 atoms): 9 s (245 k-points, 5 steps) and 17 s (600 k-points, 10 steps) on 4 vCPUs (Intel Xeon).", "Our DFT code, r²SCAN relaxation (4 atoms, 3,456 k-points, 7 steps): 11 s on 16 vCPUs (AMD EPYC).", "Our DFT code, r²SCAN single point, 3 runs (4 atoms, 8×8×8 k-mesh, light settings): from 5 s to 7 s (spin-polarised) on 4 vCPUs (AMD EPYC), summing to 19 s.", "Our DFT code, r²SCAN single point with band energies (4 atoms, 9×9×9 k-mesh, bands at 307 k-points): 10 s on 4 vCPUs (AMD EPYC).", "Our DFT code, r²SCAN single point with density of states (4 atoms, 14×14×14 k-mesh): 16 s on 4 vCPUs (AMD EPYC).", "Our DFT code, r²SCAN+SOC single point with density of states (4 atoms, 14×14×14 k-mesh): 19 s on 16 vCPUs (AMD EPYC).", "Together these used 14 vCPU-minutes."]}}